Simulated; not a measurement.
{"formula": "CsLa2CuSeS3", "space_group": "Cmcm", "property": "electric field gradients and quadrupole couplings", "method": {"name": "r²SCAN+rVV10", "program": "dft", "known_error": "In our tests on 74 crystals, 83 quadrupole couplings of various elements lay typically 10% from the measured ones, and within 25% four times in five, though small ones can be far off."}, "notes": ["The gradients are for atoms at rest. Vzz is the tensor's principal value of largest size. A coupling is the size of eQVzz/h, for the isotope's tabulated quadrupole moment Q (Stone, IAEA, INDC(NDS)-0833, 2021). A site's number counts its element's sites in the structure's order.", "The remaining notes are on the crystal's structure and ground state.", "r²SCAN+rVV10 puts Cu's and Ag's filled d levels too high, so such a compound's gap is typically 0.6 to 1.1 eV too narrow, and can close."], "structure": {"cell": {"a": 4.207, "b": 14.701, "c": 14.278}, "sites": [["Cs", "4c", 0, 0.1112, 0.25], ["La", "8f", 0, 0.366, 0.0552], ["Cu", "4c", 0, 0.8307, 0.25], ["Se", "4c", 0, 0.4236, 0.25], ["S", "4a", 0, 0, 0], ["S", "8f", 0, 0.254, 0.6115]], "relaxed_in": "r²SCAN+rVV10", "starting_structure": "a calculated one from the Open Quantum Materials Database"}, "values": {"sites": {"Cs": {"Vzz_1e21_V_per_m2": -4.75, "asymmetry": 0.33, "isotope": "133Cs", "quadrupole_coupling_size_MHz": 0.394, "highest_NQR_line_MHz": 0.084}, "La": {"Vzz_1e21_V_per_m2": 2.7, "asymmetry": 0.18, "isotope": "139La", "quadrupole_coupling_size_MHz": 13.4, "highest_NQR_line_MHz": 2.87}, "Cu": {"Vzz_1e21_V_per_m2": -1.6, "asymmetry": 0.1, "Vzz_axis": "along a", "isotope": "63Cu", "quadrupole_coupling_size_MHz": 8.49, "highest_NQR_line_MHz": 4.25}, "Se": {"Vzz_1e21_V_per_m2": 11.5, "asymmetry": 0.76}, "S1": {"Vzz_1e21_V_per_m2": -0.93, "asymmetry": 0.75, "isotope": "33S", "quadrupole_coupling_size_MHz": 1.56, "highest_NQR_line_MHz": 0.852}, "S2": {"Vzz_1e21_V_per_m2": 3.43, "asymmetry": 0.35, "isotope": "33S", "quadrupole_coupling_size_MHz": 5.76, "highest_NQR_line_MHz": 2.94}}}, "ground_state": {"method": "r²SCAN+rVV10", "program": "dft", "energy_above_hull_meV_per_atom": 6, "magnetic_order": "none"}, "notes_on_the_results": {"notes": ["By Löwdin's projections, Cu's d orbitals hold 9.78 electrons, and dxy + dx²−y² − (dxz + dyz)/2 − dz² is −0.03, with z along the axis of Vzz. These counts move charge from anions to cations, so they compare only between sites with like neighbours, and to about 0.03 electron. A positive imbalance makes Vzz more positive, but uneven p orbitals, which aren't counted, often outweigh it."]}, "run_times": {"this_property": ["r²SCAN+rVV10 single point with electric field gradients (16 atoms, 96 k-points): 11 s on 16 vCPUs (AMD EPYC).", "r²SCAN+rVV10 single point (16 atoms, 96 k-points): 15 s on 16 vCPUs (AMD EPYC).", "Together these used 6.9 vCPU-minutes."]}}